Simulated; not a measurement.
{"formula": "LaAlSe2", "space_group": "Pm", "property": "band gap under pressure", "method": {"name": "r²SCAN, from cells of slightly less and more volume with the shape and atoms relaxed, at 0 K", "program": "dft", "known_error": "In our tests of r²SCAN on nine mostly stiff crystals without moments, the gap's dE/d ln V was on average 1.0 eV from the measured one and its dE/dP 7 meV per GPa, though a soft crystal's error per GPa can be many times that."}, "caution": "Some of these results are doubtful; see the notes after them.", "values": {"gap_slope_with_pressure_meV_per_GPa": -20.9, "gap_slope_with_log_volume_eV": 1.27, "least_direct_gap_slope_with_log_volume_eV": 0.05, "hydrostatic_bulk_modulus_GPa": 60.9}, "structure": {"cell": {"a": 4.287, "b": 4.168, "c": 5.939, "beta": 109.66}, "sites": [["La", "1a", 0, 0, 0], ["Al", "1b", 0.3596, 0.5, 0.424], ["Se", "1a", 0.7109, 0, 0.421], ["Se", "1b", 0.4332, 0.5, 0.8499]], "relaxed_in": "r²SCAN", "starting_structure": "a calculated one from the Alexandria database"}, "ground_state": {"method": "r²SCAN", "program": "dft", "energy_above_hull_meV_per_atom": 120, "band_gap_eV": 0.48, "magnetic_order": "none"}, "notes_on_the_results": {"notes": ["With 2% less and more volume (steps of 0.02 in ln V), and the shape and atoms relaxed, the pressure changes by +1.27 and −1.16 GPa, which is a bulk modulus of 60.9 GPa. Each 1% of volume changes a by 0.41%, b by 0.30% and c by 0.26%, and the angles too.", "The r²SCAN gap changes by −25 meV when squeezed and by +26 meV when stretched, so dE/d ln V is 1.27 eV and dE/dP is −20.9 meV per GPa.", "The least direct gap changes by −1 meV when squeezed and by +1 meV when stretched, so its dE/d ln V is 0.05 eV and its dE/dP is −0.7 meV per GPa.", "A slope of under 1 eV in the volume is within the method's error, so even its sign is unsure.", "The remaining notes are on the crystal's structure and ground state.", "In r²SCAN, a gap as narrow as this crystal's is often half the real one, or less."]}, "run_times": {"this_property": ["r²SCAN relaxation in a fixed cell, 7 runs (4 atoms, 400 k-points): from 8 s (1 step) to 24 s (4 steps) on 16 vCPUs (AMD EPYC), summing to 1.9 min.", "r²SCAN single point with band energies, 3 runs (4 atoms, 216 k-points, bands at 97 k-points): 13 to 14 s each on 4 vCPUs (AMD EPYC), summing to 40 s.", "Together these used 33 vCPU-minutes."]}}